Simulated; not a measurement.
{"formula": "SrCu4Sb2", "space_group": "R-3m", "property": "Mössbauer parameters", "of": {"nucleus": "121Sb"}, "method": {"name": "r²SCAN", "program": "dft", "known_error": "In our tests its isomer shifts missed 16 measured ones by 0.5 mm/s on average, and its quadrupole couplings missed 83 measured ones of various elements, three of them Sb's, by 10% in the median."}, "notes": ["The parameters are for atoms at rest. Velocities are for the γ ray of 37.13 keV. The coupling is eQVzz, for the ground level's tabulated quadrupole moment Q of −543 mb (Stone, IAEA, INDC(NDS)-0833, 2021).", "The isomer shift is against InSb, from the density at the nucleus by a straight line that is fitted to the measured shifts of 16 sites. In our tests that line put InSb itself at +0.47 mm/s, and not at zero. How well it ranks similar crystals hasn't been tested.", "Spin–orbit coupling is left out, which can move the gradients at and beside Sb. In our tests it moved some heavy elements' by next to nothing, and Bi's in Bi₂Se₃ by over half."], "structure": {"cell": {"a": 4.344, "c": 24.938}, "sites": [["Sr", "3a", 0, 0, 0], ["Cu", "6c", 0, 0, 0.1413], ["Cu", "6c", 0, 0, 0.4478], ["Sb", "6c", 0, 0, 0.2468]], "relaxed_in": "r²SCAN", "starting_structure": "a calculated one from the Alexandria database"}, "values": {"sites": {"Sb": {"isomer_shift_mm_per_s": 1.62, "quadrupole_coupling_mm_per_s": null}}}, "ground_state": {"method": "r²SCAN", "program": "dft", "energy_above_hull_meV_per_atom": 64, "magnetic_order": "none"}, "notes_on_the_results": {"notes": ["At Sb the calculation gives a quadrupole coupling eQVzz of 0.00 mm/s, from Vzz = −0.006 along c (towards a neighbouring Cu) and η = 0 (a coarser mesh of k-points changes it by 0.03 mm/s), with Vzz in 10²¹ V/m². The mesh changes the quadrupole coupling by more than its size, so it isn't given as a value.", "By Löwdin's projections, Sb's valence shell holds 1.56 s and 4.10 p electrons, of which the p orbital along the axis of Vzz holds 1.37 electrons, and the two across it 1.37 each on average. These counts move charge from anions to cations, so they compare only between sites with like neighbours, and to about 0.03 electron. In our tests an imbalance of under 0.2 electron followed the gradient poorly. In a few test crystals an s electron was worth about −19 mm/s of shift, and a p electron +1."]}, "run_times": {"this_property": ["r²SCAN single point with electric field gradients (7 atoms, 3,200 k-points): 16 s on 16 vCPUs (Intel Xeon).", "r²SCAN single point with electric field gradients (7 atoms, 1,350 k-points): 42 s on 4 vCPUs (Intel Xeon).", "r²SCAN single point (7 atoms, 722 k-points): 38 s on 4 vCPUs (Intel Xeon).", "Together these used 9.6 vCPU-minutes."]}}